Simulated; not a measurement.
{"formula": "Zr2MnRu5Si2", "space_group": "P4/mbm", "property": "relaxed structure and formation energy", "method": {"name": "r²SCAN", "program": "dft", "known_error": "On magnetic metals in our tests, it missed measured formation enthalpies by 0.08 eV per atom and volumes by 2% on average. Its competing phases and elements may have used any of our builds. Put on one zero, their energies agreed within 0.13 meV per atom in nine of ten, but about one magnetic run in fifty ended in another state."}, "notes": ["A learned potential took the relaxation's first steps, and DFT finished it. No distortion of lower symmetry was looked for, except any that an order of spins or orbitals brings, so the crystal may be unstable against one.", "The hull is built from a list of measured and predicted phases of these elements, in the same method. Most of those were relaxed by a learned potential and then loosely by DFT, which in a few left the potential's cell as it was.", "In our tests the cohesive energies of 22 transition metals missed by 0.4 eV per atom on average, and a compound carries its elements' errors in proportion.", "The states at the Fermi level are averaged over about 0.1 eV.", "A label such as Ru1 counts that element's sites, in the structure's order.", "Our list of phases has no other structure of this formula, so none was compared.", "r²SCAN can give a metal moments that are too large, or that the real one lacks, and can choose the wrong order."], "values": {"formation_energy_eV_per_atom": -0.648, "energy_above_hull_meV_per_atom": 52, "cohesive_energy_eV_per_atom": 6.19, "band_gap_eV": 0.0, "states_at_fermi_level_per_eV_per_atom": 0.37, "unenhanced_sommerfeld_coefficient_mJ_per_K2_per_mol_of_atoms": 0.88, "density_g_per_cm3": 8.79, "volume_Å3_per_atom": 15.09, "magnetic_order": "antiferromagnetic", "kind_of_order_is_decided_in_this_method": true, "net_moment_μB_per_formula_unit": 0.0, "dimensions_of_bonding": 3, "is_polar": false, "nearest_neighbours_Å": {"Ru–Si": 2.33, "Mn–Ru": 2.66, "Zr–Si": 2.72}, "neighbours": {"Zr": "3 Si (1 at 2.72 and 2 at 2.95 Å), 10 Ru (2 at 2.87, 4 at 2.98 and 4 at 3.07 Å) and 2 Zr at 3.22 Å", "Mn": "8 Ru at 2.66 Å [cube]", "Ru1": "4 Si at 2.38 Å, 4 Zr at 2.87 Å and 4 Ru at 2.90 Å", "Ru2": "2 Si at 2.33 Å (87° apart), 2 Mn at 2.66 Å, 4 Ru (1 at 2.90, 2 at 3.00 and 1 at 3.04 Å) and 4 Zr (2 at 2.98 and 2 at 3.07 Å)", "Si": "6 Ru (4 at 2.33 and 2 at 2.38 Å) and 3 Zr (1 at 2.72 and 2 at 2.95 Å)"}, "shortest_distances_of_other_pairs_Å": {"Mn–Mn": 3.22, "Si–Si": 3.22, "Zr–Mn": 3.58, "Mn–Si": 3.81}, "lowest_mixture_of_other_formulas": [{"formula": "Zr3Ru5Si2", "space_group": "P4/mbm", "share_of_atoms": 0.5, "formation_energy_eV_per_atom": -0.8, "structure_is_from": "Alexandria"}, {"formula": "Ru2MnSi", "space_group": "Fm-3m", "share_of_atoms": 0.4, "formation_energy_eV_per_atom": -0.57, "structure_is_from": "the Materials Project"}, {"formula": "ZrRu", "space_group": "Pm-3m", "share_of_atoms": 0.1, "formation_energy_eV_per_atom": -0.72, "structure_is_from": "the Materials Project"}], "energy_above_that_mixture_meV_per_atom": 52}, "structure": {"cell": {"a": 9.676, "c": 3.222}, "sites": [["Zr", "4g", 0.1736, 0.6736, 0], ["Mn", "2a", 0, 0, 0], ["Ru", "2c", 0, 0.5, 0.5], ["Ru", "8j", 0.0696, 0.208, 0.5], ["Si", "4g", 0.3724, 0.8724, 0]], "relaxed_in": "r²SCAN", "before_relaxation": {"source": "a calculated one from the Alexandria database", "space_group": "P4/mbm", "cell": {"a": 9.701, "c": 3.252}, "sites": [["Zr", "4g", 0.1733, 0.6733, 0], ["Mn", "2a", 0, 0, 0], ["Ru", "2c", 0, 0.5, 0.5], ["Ru", "8j", 0.0682, 0.2065, 0.5], ["Si", "4g", 0.3727, 0.8727, 0]]}}, "notes_on_the_results": {"notes": ["The formation energy is relative to ω-Zr (lower in r²SCAN than its usual form), antiferromagnetic δ-Mn (lower in r²SCAN than its usual form), hcp Ru and diamond Si."]}, "run_times": {"relaxation_and_ground_state": ["The learned potential PET-OMat, first guess at the structure, which DFT may not use (20 atoms): 10 s on 4 vCPUs (Intel Xeon).", "r²SCAN single point (20 atoms, 32 k-points, spin-polarised): 29 s on 4 vCPUs (Intel Xeon).", "r²SCAN single point, 12 runs (spin-polarised): from 11 s (20 atoms, 144 k-points, light settings) to 75 s (80 atoms, 36 k-points, light settings) on 16 vCPUs, summing to 5.9 min.", "r²SCAN relaxation (20 atoms, 126 k-points, spin-polarised, 6 steps): 31 s on 16 vCPUs (Intel Xeon).", "r²SCAN single point with band energies (20 atoms, 288 k-points, bands at 125 k-points, spin-polarised): 57 s on 16 vCPUs (Intel Xeon).", "Together these used 2.0 vCPU-hours."]}}